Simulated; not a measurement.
{"formula": "Li3Ni2SbO6", "space_group": "C2/m", "property": "infrared spectrum", "method": {"name": "r²SCAN+U (U = 2.4 eV on Ni), from the harmonic vibrations at Γ and the Born charges, with those charges from Berry phases, and with the electronic permittivity in HSE06", "program": "dft", "known_error": "In our tests of r²SCAN on 200 measured infrared and Raman lines of 41 crystals, half of the frequencies were within 1.6% and nine in ten within 7%, soft ones worst, but no intensity was compared with a measurement; none of those tests was on a magnet."}, "notes": ["In our tests HSE06's electronic permittivity was 5% below the measured one in MnO, and 7 to 25% below PBEsol+U's in four oxides.", "By symmetry, the optical modes are 7Ag + 8Bg, seen in Raman spectra alone; and 7Au + 11Bu, seen in infrared spectra alone.", "Only a few kinds of bond are examined in naming a mode's motion, so it may also stretch others.", "The magnetic order has less symmetry than the atoms, and the modes are averaged over its domains, so any splitting that it causes is left out.", "The lines are at their harmonic, transverse frequencies. Stability away from Γ wasn't calculated. Intensities are areas, averaged over directions and for a mole of the formula as it's written. A relative one has the largest as 100, and is null where symmetry forbids the line. Brackets give the direction of the field that is absorbed. Only the main shares of the kinetic energy are given.", "The values leave out spin–orbit coupling.", "The remaining notes are on the crystal's structure and ground state.", "In our tests on oxides of divalent Mn or Ni, the gap in r²SCAN with a U was mostly too narrow, by up to 1.8 eV.", "r²SCAN+U can choose the wrong magnetic order, or give one to a crystal that really has none."], "caution": "Some of these results are doubtful; see the notes after them.", "structure": {"cell": {"a": 5.181, "b": 8.964, "c": 5.135, "beta": 109.74}, "sites": [["Li", "2a", 0, 0, 0], ["Li", "4g", 0, 0.3248, 0], ["Ni", "4h", 0, 0.1664, 0.5], ["Sb", "2d", 0, 0.5, 0.5], ["O", "4i", 0.2578, 0, 0.7287], ["O", "8j", 0.237, 0.3404, 0.7333]], "relaxed_in": "r²SCAN+U (U = 2.4 eV on Ni)", "starting_structure": "a measured one from the Crystallography Open Database"}, "values": {"infrared_active_lines": 18, "strongest_line_cm-1": 357, "its_intensity_km_per_mol": 1554, "total_intensity_km_per_mol": 6861, "highest_polar_longitudinal_frequency_cm-1": 690, "lines": [{"frequency_cm-1": 144, "symmetry": "Bu (⊥ b)", "relative_intensity": 15, "raman_active": false, "kinetic_energy": "Li 57%, Sb 20%, Ni 19%"}, {"frequency_cm-1": 172, "symmetry": "Bu (⊥ b)", "relative_intensity": 11, "raman_active": false, "kinetic_energy": "Li 51%, Sb 25%, Ni 22%"}, {"frequency_cm-1": 178, "symmetry": "Bg", "relative_intensity": null, "raman_active": true, "kinetic_energy": "Ni 84%"}, {"frequency_cm-1": 192, "symmetry": "Au (∥ b)", "relative_intensity": 30, "raman_active": false, "kinetic_energy": "Li 93%"}, {"frequency_cm-1": 251, "symmetry": "Bg", "relative_intensity": null, "raman_active": true, "kinetic_energy": "Ni 79%, Li 18%"}, {"frequency_cm-1": 262, "symmetry": "Ag", "relative_intensity": null, "raman_active": true, "kinetic_energy": "Ni 84%"}, {"frequency_cm-1": 265, "symmetry": "Bu (⊥ b)", "relative_intensity": 6, "raman_active": false, "kinetic_energy": "Li 38%, Ni 32%, Sb 28%"}, {"frequency_cm-1": 271, "symmetry": "Au (∥ b)", "relative_intensity": 0, "raman_active": false, "kinetic_energy": "Sb 42%, Ni 38%, Li 16%"}, {"frequency_cm-1": 282, "symmetry": "Ag", "relative_intensity": null, "raman_active": true, "kinetic_energy": "Li 74%, O 25%"}, {"frequency_cm-1": 282, "symmetry": "Bu (⊥ b)", "relative_intensity": 11, "raman_active": false, "kinetic_energy": "Li 48%, Ni 25%"}, {"frequency_cm-1": 291, "symmetry": "Bg", "relative_intensity": null, "raman_active": true, "kinetic_energy": "O 46%, Li 44%"}, {"frequency_cm-1": 330, "symmetry": "Au (∥ b)", "relative_intensity": 0, "raman_active": false, "kinetic_energy": "Li 59%, O 33%"}, {"frequency_cm-1": 334, "symmetry": "Bu (⊥ b)", "relative_intensity": 24, "raman_active": false, "kinetic_energy": "O 67%, Li 24%", "motion": "stretches Ni–O"}, {"frequency_cm-1": 334, "symmetry": "Bg", "relative_intensity": null, "raman_active": true, "kinetic_energy": "O 66%, Li 17%, Ni 17%", "motion": "stretches Ni–O"}, {"frequency_cm-1": 335, "symmetry": "Ag", "relative_intensity": null, "raman_active": true, "kinetic_energy": "O 76%", "motion": "stretches Ni–O"}, {"frequency_cm-1": 348, "symmetry": "Au (∥ b)", "relative_intensity": 83, "raman_active": false, "kinetic_energy": "O 72%, Ni 20%", "motion": "stretches Ni–O"}, {"frequency_cm-1": 357, "symmetry": "Bu (⊥ b)", "relative_intensity": 100, "raman_active": false, "kinetic_energy": "O 53%, Li 37%", "motion": "stretches Ni–O"}, {"frequency_cm-1": 358, "symmetry": "Bg", "relative_intensity": null, "raman_active": true, "kinetic_energy": "O 77%, Li 17%", "motion": "stretches Ni–O"}, {"frequency_cm-1": 368, "symmetry": "Bu (⊥ b)", "relative_intensity": 77, "raman_active": false, "kinetic_energy": "O 63%, Li 27%", "motion": "stretches Ni–O"}, {"frequency_cm-1": 371, "symmetry": "Bg", "relative_intensity": null, "raman_active": true, "kinetic_energy": "Li 85%"}, {"frequency_cm-1": 407, "symmetry": "Au (∥ b)", "relative_intensity": 21, "raman_active": false, "kinetic_energy": "O 74%, Li 16%", "motion": "stretches Ni–O"}, {"frequency_cm-1": 411, "symmetry": "Bu (⊥ b)", "relative_intensity": 5, "raman_active": false, "kinetic_energy": "Li 54%, O 34%"}, {"frequency_cm-1": 448, "symmetry": "Bg", "relative_intensity": null, "raman_active": true, "kinetic_energy": "O 90%", "motion": "stretches Ni–O"}, {"frequency_cm-1": 456, "symmetry": "Ag", "relative_intensity": null, "raman_active": true, "kinetic_energy": "O 95%", "motion": "stretches Ni–O"}, {"frequency_cm-1": 465, "symmetry": "Au (∥ b)", "relative_intensity": 0, "raman_active": false, "kinetic_energy": "O 96%", "motion": "stretches Ni–O"}, {"frequency_cm-1": 492, "symmetry": "Bu (⊥ b)", "relative_intensity": 4, "raman_active": false, "kinetic_energy": "O 44%, Li 43%"}, {"frequency_cm-1": 509, "symmetry": "Ag", "relative_intensity": null, "raman_active": true, "kinetic_energy": "O 100%", "motion": "stretches Ni–O"}, {"frequency_cm-1": 531, "symmetry": "Bg", "relative_intensity": null, "raman_active": true, "kinetic_energy": "O 95%", "motion": "stretches Sb–O"}, {"frequency_cm-1": 541, "symmetry": "Ag", "relative_intensity": null, "raman_active": true, "kinetic_energy": "O 97%", "motion": "stretches Sb–O"}, {"frequency_cm-1": 569, "symmetry": "Bu (⊥ b)", "relative_intensity": 13, "raman_active": false, "kinetic_energy": "O 76%", "motion": "stretches Sb–O"}, {"frequency_cm-1": 590, "symmetry": "Au (∥ b)", "relative_intensity": 21, "raman_active": false, "kinetic_energy": "O 91%", "motion": "stretches Sb–O"}, {"frequency_cm-1": 601, "symmetry": "Bu (⊥ b)", "relative_intensity": 20, "raman_active": false, "kinetic_energy": "O 89%", "motion": "stretches Sb–O"}, {"frequency_cm-1": 637, "symmetry": "Ag", "relative_intensity": null, "raman_active": true, "kinetic_energy": "O 100%", "motion": "stretches Sb–O"}]}, "ground_state": {"method": "r²SCAN+U", "program": "dft", "energy_above_hull_meV_per_atom": 0, "magnetic_order": "antiferromagnetic"}, "notes_on_the_results": {"notes": ["The second strongest line, at 348 cm⁻¹, is 83% as strong as the strongest, so a small error could make them change places.", "The Born charges, as means over directions and each element's atoms, are 1.22 for Li, 1.81 for Ni, 4.24 for Sb and −1.92 for O. A line's dipole needn't follow from the mean Born charges, since their principal values run from 0.98 to 1.48 for Li, from 1.11 to 2.16 for Ni and from 3.07 to 4.83 for Sb.", "The remaining notes are on the crystal's structure and ground state.", "Learned potentials relaxed some other structures of this formula and put them higher, and DFT didn't calculate them, so one may still be lower."]}, "run_times": {"this_property": ["r²SCAN+U finite-difference Γ-point phonons with their ground state (24 atoms, 48 k-points, spin-polarised): 4.5 min on 16 vCPUs (AMD EPYC).", "r²SCAN+U single point with Berry-phase polarisation, 37 runs (24 atoms, 75 k-points, spin-polarised): 11 to 59 s each on 16 vCPUs, summing to 14 min.", "HSE06 single point (24 atoms, 12 k-points, spin-polarised): 16 s on 16 vCPUs (AMD EPYC).", "HSE06 DFPT permittivity and Born charges with their ground state (24 atoms, 12 k-points, further k-points of its own for the field's response, spin-polarised): 3.3 min on 16 vCPUs (AMD EPYC).", "Together these used 5.8 vCPU-hours."]}}